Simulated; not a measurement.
{"formula": "Er2S3", "space_group": "P2_1/m", "property": "effective masses", "method": {"name": "r²SCAN without spin–orbit coupling or phonons, as the bare bands' conductivity masses, averaged over each edge's carriers at 300 K", "program": "Our DFT code and BoltzTraP2 26.3.1", "known_error": "We have no test with 4f electrons in the core, and in our tests against HSE06 with spin–orbit coupling, r²SCAN's mean masses were 8% off for the electrons of 12 semiconductors and 13% off for the holes of nine, which were mostly too light."}, "notes": ["A carrier's mass is the harmonic mean over directions.", "The distance to the next band is the least at one k-point, among the states within 0.1 eV of the edge.", "Real 4f levels, which are left out, can lie within the gap, and then take the place of a band edge.", "The remaining notes are on the crystal's structure and ground state.", "Er is calculated as trivalent, with its 4f electrons held in the core, so their moment and levels are left out. Its PAW file is pslibrary's, regenerated with an added f projector that was set by agreement with VASP.", "The gap in r²SCAN is typically 20 to 30% too narrow, by our tests."], "caution": "The crystal's structure or ground state is in some doubt; see the notes after the results.", "structure": {"cell": {"a": 10.905, "b": 3.892, "c": 11.163, "beta": 108.82}, "sites": [["Er", "2e", 0.0439, 0.25, 0.1902], ["Er", "2e", 0.161, 0.25, 0.5836], ["Er", "2e", 0.4324, 0.25, 0.3317], ["Er", "2e", 0.6825, 0.25, 0.0032], ["S", "2e", 0.1104, 0.25, 0.9625], ["S", "2e", 0.3979, 0.25, 0.5634], ["S", "2e", 0.4772, 0.25, 0.1132], ["S", "2e", 0.7456, 0.25, 0.7768], ["S", "2e", 0.8088, 0.25, 0.2507], ["S", "2e", 0.9187, 0.25, 0.5983]], "relaxed_in": "r²SCAN", "starting_structure": "a calculated one from the Materials Project"}, "values": {"electron_mass_mₑ": 0.72, "electron_masses_by_direction_mₑ": {"along b": 0.4, "at 2° from the normal to the ab plane": 0.91, "at 2° from a": 1.9}, "electron_density_of_states_mass_mₑ": 0.87, "effective_density_of_conduction_states_at_300_K_per_cm3": 2e+19, "conduction_bottom_at": "Γ", "distance_to_the_next_conduction_band_eV": 0.59, "hole_mass_mₑ": 0.77, "hole_masses_by_direction_mₑ": {"along [10−1]": 0.34, "along b": 1.9, "at 2° from [101]": 2.3}, "hole_density_of_states_mass_mₑ": 1.2, "effective_density_of_valence_states_at_300_K_per_cm3": 3.4e+19, "valence_top_at": "Γ", "distance_to_the_next_valence_band_eV": 0.36}, "ground_state": {"method": "r²SCAN", "program": "our DFT code", "energy_above_hull_meV_per_atom": 17, "magnetic_order_without_4f_moments": "none"}, "notes_on_the_results": {"notes": ["The remaining notes are on the crystal's structure and ground state.", "The crystal lies 17 meV per atom above another structure of this formula, one built by analogy with a form of Tm₂S₃, in space group Ia-3."]}, "run_times": {"this_property": ["Our DFT code, r²SCAN single point with band energies, 6 runs (20 atoms, 24 k-points): from 10 s (bands at 39 k-points) to 36 s (bands at 320 k-points) on 16 vCPUs (AMD EPYC), summing to 2.2 min.", "BoltzTraP2, band interpolation and Boltzmann transport (20 atoms, 5 bands, 667 irreducible k-points): 20 s on 4 vCPUs (AMD EPYC).", "Together these used 37 vCPU-minutes."]}}